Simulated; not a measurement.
{"formula": "EuAu2", "space_group": "Imma", "property": "Mössbauer parameters", "of": {"nucleus": "197Au"}, "method": {"name": "r²SCAN", "program": "dft", "known_error": "Those of linear gold(I) were 11 to 38% too small, and those of square-planar gold(III) up to 1.9 mm/s off, most of all where the measured one is near zero. These runs use the DFT code's usual PAW data, as the ground state did."}, "notes": ["The hyperfine field rests on the calculated magnetic order, leaves out its orbital and dipolar parts, which can be as large, and isn't given as a value. It has hardly been tested at this nucleus, and may be several times off.", "Spin–orbit coupling is left out, which can move the gradients at and beside Eu and Au. In our tests it moved some heavy elements' by next to nothing, and Bi's in Bi₂Se₃ by over half.", "The gradients are those of the magnetic state, whose order, uneven filling of the orbitals or slight distortion can give a site a gradient or an asymmetry that the structure's symmetry forbids.", "The line was fitted to shifts from −1.47 to +2.45 mm/s, so one outside that range may be further off.", "The remaining notes are on the crystal's structure and ground state.", "r²SCAN puts Eu's filled 4f levels too high, which narrows the gap of a compound of divalent Eu or closes it, and its volume can be 5% too small.", "r²SCAN can choose the wrong magnetic order in a metal."], "caution": "The crystal's structure or ground state is in some doubt; see the notes after the results.", "values": {"sites": {"Au": {"isomer_shift_mm_per_s": null, "quadrupole_splitting_mm_per_s": 2.18, "Vzz_1e21_V_per_m2": 20.5, "asymmetry": 0.15, "Vzz_axis": "towards a neighbouring Au", "contact_hyperfine_field_T": null}}}, "structure": {"cell": {"a": 4.72, "b": 7.283, "c": 8.223}, "sites": [["Eu", "4e", 0, 0.25, 0.0361], ["Au", "8h", 0, 0.0397, 0.6636]], "relaxed_in": "r²SCAN", "starting_structure": "a calculated one from the Materials Project"}, "ground_state": {"method": "r²SCAN", "program": "dft", "energy_above_hull_meV_per_atom": 0, "magnetic_order": "ferromagnetic"}, "notes_on_the_results": {"notes": ["The parameters are for atoms at rest. Velocities are for the γ ray of 77.3 keV. The splitting has the sign of eQVzz, for the ground level's tabulated quadrupole moment Q of +547 mb (Stone, IAEA, INDC(NDS)-0833, 2021).", "At Au the isomer shift comes out as +4.71 mm/s.", "At Au the calculation gives a contact hyperfine field of −63.3 T, counted as positive along the crystal's net spin moment.", "By Löwdin's projections in the DFT code, Au's d orbitals hold 9.70 electrons, and dxy + dx²−y² − (dxz + dyz)/2 − dz² is −0.01, with z along the axis of Vzz. These counts move charge from anions to cations, so they compare only between sites with like neighbours, and to about 0.03 electron. A positive imbalance makes Vzz more positive, but uneven p orbitals, which aren't counted, often outweigh it.", "The isomer shift is against a source in Pt, from the density at the nucleus by a straight line that is fitted to the measured shifts of 12 sites. It misses those by nearly a fifth of their range, so the shift isn't given as a value.", "The remaining notes are on the crystal's structure and ground state.", "Spin–orbit coupling takes the ground state's density of states at the Fermi level from 0.42 to 0.59 per eV per atom. So large a change may come from a sharp peak, and is then unreliable."]}, "run_times": {"this_property": ["r²SCAN single point with electric field gradients (6 atoms, 2,880 k-points, spin-polarised): 2.2 min on 16 vCPUs (Intel Xeon).", "r²SCAN single point with electric field gradients on a coarser k-mesh as a check (6 atoms, 1,440 k-points, spin-polarised): 57 s on 16 vCPUs (Intel Xeon).", "r²SCAN single point (6 atoms, 768 k-points, spin-polarised): 41 s on 16 vCPUs (AMD EPYC).", "Together these used 61 vCPU-minutes."]}}